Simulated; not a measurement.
{"material": "amorphous Sc₀.₈Ta₀.₂O₁.₇ on InSb", "family": "amorphous insulators on silicon, germanium and other cubic channels", "design": {"channel": "InSb", "host": "Sc", "guest": "Ta", "share": 0.2, "nitrogen": 0}, "what": "one periodic stack of amorphous Sc₀.₈Ta₀.₂O₁.₇ and InSb(001), with two interfaces", "formula": "In48Sc53Ta13O124Sb40", "method": "A stack is periodic, with two abrupt interfaces on InSb(001), and has no native oxide, interlayer, hydrogen or fixed charge. Both of the channel's faces end in In. The insulator has just enough extra anions to take the electrons of the faces' cut bonds. The insulator was melted and quenched between the faces by the learned potential PET-MAD, with every mass set to 25 u, under restraints that keep the channel whole, its back bonds free of anions, the anions apart and the film unpolarised. Then r²SCAN relaxed it for up to about eight steps at one k-point, with the channel's inner planes held, and lined up the two sides by the potentials at their atoms. The insulator's edges are medians over 6 cells of the glass alone, which PET-MAD quenched and r²SCAN relaxed. They are from PBE0 with 1/ε∞ of exact exchange, in one snapshot of PET-MAD's zero-point and 300 K vibrations. The channel's edges are HSE06's at r²SCAN's lattice, with the valence edge raised as spin–orbit coupling raises r²SCAN's. The code is our DFT code, but for the channel's lattice and spin–orbit shift and the glass's ε∞, which are VASP's.", "check_against_measurements": {"summary": "This method failed its check, against internal photoemission from one group on 12 channels and photoemission from seven groups on silicon. Between channels, a change in the insulator's conduction edge over the channel's valence edge was 0.68 eV off (root mean square), where 0.5 was allowed and predicting no change gives 0.70. A change of insulator was 0.69 eV off for electrons, against 0.64, and 0.87 for holes, against 0.92. Without silica, both were about twice as far off as predicting no change. Against internal photoemission, the conduction edges of insulators other than silica lay 0.5 eV too low on silicon, on average, and 0.5 eV too high on germanium. Barriers for holes were 0.7 eV too high on average, and Al₂O₃'s and HfO₂'s on silicon 0.9 to 2.3 eV too high. Nine of the alloy channels weren't compared, SiGe among them. The channel's gap, which the barrier for electrons subtracts, is unchecked, as are the density, the permittivity and the bonds.", "properties": {}}, "caveats": ["The potential feels no long-range field, and it sets where the ions near the interface end up, and so the interface's dipole. Melting eight pairs again in r²SCAN moved their mean barriers by up to 0.7 eV, and the standard errors leave that out.", "A stack has a gap if r²SCAN gives it over 0.3 eV at its one k-point. The others are averaged in, and the mean is unsound if they are the majority.", "By our own rule, a cell is partly crystallised if its cations' strongest Bragg peak is over half a perfect crystal's. Glassy ones have 0.15 to 0.4 of it, and some lie between.", "The hybrid's gaps of these glasses can miss those of real films by about 2 eV either way. Silica's is 9.9 eV against a measured 8.9 (Afanas'ev and Stesmans, 2000)."], "caution": "Some of these results are doubtful; see the notes after them.", "this_stack": {"electron_barrier_ev": 3.166, "hole_barrier_ev": 2.594, "r2scan_gap_at_one_k_point_ev": 0.741}, "mean_of_all_stacks": {"electron_barrier_ev": 3.161, "hole_barrier_ev": 2.598, "percent_with_a_gap": 100.0}, "partly_crystallised": false, "strongest_bragg_peak_of_the_cations": 0.193, "mean_atom_of_the_channel_faces": {"bonds_to_insulator_anions": 2.375, "bonds_to_insulator_cations": 0.188, "bonds_along_the_face": 0.0, "share_with_under_four_bonds": 0.0}, "largest_force_left_ev_angstrom": 0.056, "quench_ps": 14.1, "structure_from_learned_potential": {"lattice_angstrom": [[13.113, 0.0, 0.0], [0.0, 13.113, 0.0], [0.0, 0.0, 33.636]], "sites_fractional": [["In", 0.978, 0.9745, 0.4997], ["In", 0.1794, 0.201, 0.482], ["In", 0.9822, 0.4949, 0.5122], ["In", 0.2807, 0.7627, 0.4752], ["In", 0.5323, 0.0093, 0.5016], ["In", 0.7402, 0.231, 0.4993], ["In", 0.5578, 0.5329, 0.4823], ["In", 0.7632, 0.766, 0.4777], ["Sb", 0.1016, 0.3818, 0.4444], ["Sb", 0.3743, 0.1198, 0.4493], ["Sb", 0.1231, 0.8804, 0.4409], ["Sb", 0.39, 0.6124, 0.4352], ["Sb", 0.646, 0.3699, 0.4406], ["Sb", 0.8737, 0.1173, 0.4446], ["Sb", 0.6197, 0.8884, 0.4356], ["Sb", 0.8873, 0.615, 0.4438], ["In", 0.9926, 0.2464, 0.3921], ["In", 0.2538, 0.0015, 0.392], ["In", 0.0041, 0.749, 0.3921], ["In", 0.242, 0.4926, 0.3915], ["In", 0.4979, 0.2507, 0.3944], ["In", 0.7556, 0.0069, 0.3894], ["In", 0.5011, 0.7517, 0.3884], ["In", 0.757, 0.5043, 0.3905], ["Sb", 0.125, 0.125, 0.3411], ["Sb", 0.375, 0.375, 0.3411], ["Sb", 0.125, 0.625, 0.3411], ["Sb", 0.375, 0.875, 0.3411], ["Sb", 0.625, 0.125, 0.3411], ["Sb", 0.875, 0.375, 0.3411], ["Sb", 0.625, 0.625, 0.3411], ["Sb", 0.875, 0.875, 0.3411], ["In", 0.0, 0.0, 0.2924], ["In", 0.25, 0.25, 0.2924], ["In", 0.0, 0.5, 0.2924], ["In", 0.25, 0.75, 0.2924], ["In", 0.5, 0.0, 0.2924], ["In", 0.75, 0.25, 0.2924], ["In", 0.5, 0.5, 0.2924], ["In", 0.75, 0.75, 0.2924], ["Sb", 0.125, 0.375, 0.2437], ["Sb", 0.375, 0.125, 0.2437], ["Sb", 0.125, 0.875, 0.2437], ["Sb", 0.375, 0.625, 0.2437], ["Sb", 0.625, 0.375, 0.2437], ["Sb", 0.875, 0.125, 0.2437], ["Sb", 0.625, 0.875, 0.2437], ["Sb", 0.875, 0.625, 0.2437], ["In", 0.0, 0.25, 0.1949], ["In", 0.25, 0.0, 0.1949], ["In", 0.0, 0.75, 0.1949], ["In", 0.25, 0.5, 0.1949], ["In", 0.5, 0.25, 0.1949], ["In", 0.75, 0.0, 0.1949], ["In", 0.5, 0.75, 0.1949], ["In", 0.75, 0.5, 0.1949], ["Sb", 0.125, 0.125, 0.1462], ["Sb", 0.375, 0.375, 0.1462], ["Sb", 0.125, 0.625, 0.1462], ["Sb", 0.375, 0.875, 0.1462], ["Sb", 0.625, 0.125, 0.1462], ["Sb", 0.875, 0.375, 0.1462], ["Sb", 0.625, 0.625, 0.1462], ["Sb", 0.875, 0.875, 0.1462], ["In", 0.0078, 0.9916, 0.0981], ["In", 0.2668, 0.2388, 0.0964], ["In", 0.9975, 0.5038, 0.0984], ["In", 0.2419, 0.7598, 0.0932], ["In", 0.4934, 0.0058, 0.095], ["In", 0.75, 0.2547, 0.0963], ["In", 0.4998, 0.4969, 0.0956], ["In", 0.7478, 0.756, 0.098], ["Sb", 0.1484, 0.3908, 0.0611], ["Sb", 0.3901, 0.1306, 0.0363], ["Sb", 0.1135, 0.8824, 0.0388], ["Sb", 0.3734, 0.6237, 0.0457], ["Sb", 0.6379, 0.388, 0.0428], ["Sb", 0.886, 0.1246, 0.0527], ["Sb", 0.6267, 0.8816, 0.0492], ["Sb", 0.8921, 0.6549, 0.0498], ["In", 0.0475, 0.2377, 0.0203], ["In", 0.2231, 0.03, 0.9908], ["In", 0.951, 0.7813, 0.9806], ["In", 0.2395, 0.5054, 0.9964], ["In", 0.5681, 0.2286, 0.9903], ["In", 0.7601, 0.0093, 0.0032], ["In", 0.5309, 0.7241, 0.0046], ["In", 0.7482, 0.5544, 0.0043], ["Ta", 0.75, 0.5231, 0.8243], ["O", 0.1379, 0.3679, 0.765], ["O", 0.0202, 0.1426, 0.6787], ["O", 0.6798, 0.0871, 0.5217], ["O", 0.3319, 0.3674, 0.9115], ["O", 0.8263, 0.0325, 0.6644], ["O", 0.4991, 0.5634, 0.7705], ["O", 0.6548, 0.1144, 0.6978], ["O", 0.078, 0.1175, 0.7743], ["O", 0.269, 0.777, 0.9129], ["O", 0.9671, 0.7394, 0.7019], ["O", 0.6323, 0.6692, 0.4992], ["O", 0.5515, 0.729, 0.7132], ["O", 0.7856, 0.264, 0.6872], ["O", 0.95, 0.8694, 0.6365], ["O", 0.1211, 0.3807, 0.9273], ["O", 0.1923, 0.3492, 0.8473], ["O", 0.8587, 0.6131, 0.8466], ["Sc", 0.1577, 0.0167, 0.5635], ["Sc", 0.626, 0.3855, 0.8893], ["O", 0.2738, 0.7804, 0.7576], ["Ta", 0.7944, 0.8954, 0.795], ["O", 0.1714, 0.1042, 0.8421], ["Sc", 0.1481, 0.2276, 0.8057], ["Sc", 0.3785, 0.0696, 0.5999], ["O", 0.7587, 0.8285, 0.6828], ["O", 0.8509, 0.72, 0.9299], ["O", 0.056, 0.6302, 0.5317], ["O", 0.2332, 0.1984, 0.7165], ["O", 0.4001, 0.846, 0.5084], ["O", 0.2672, 0.3148, 0.6262], ["O", 0.4618, 0.2188, 0.593], ["O", 0.2882, 0.9494, 0.5796], ["Sc", 0.2469, 0.8552, 0.706], ["O", 0.327, 0.3312, 0.5356], ["O", 0.8739, 0.9105, 0.7432], ["Sc", 0.369, 0.6513, 0.7645], ["Sc", 0.1788, 0.6133, 0.5678], ["O", 0.8634, 0.5176, 0.9609], ["O", 0.2363, 0.8822, 0.8287], ["Ta", 0.4154, 0.2884, 0.6439], ["Sc", 0.4737, 0.4688, 0.719], ["Sc", 0.208, 0.3645, 0.7099], ["O", 0.6961, 0.6212, 0.7923], ["Sc", 0.0842, 0.4334, 0.6328], ["O", 0.5918, 0.2758, 0.5293], ["O", 0.9121, 0.4656, 0.5657], ["Sc", 0.9787, 0.3885, 0.7807], ["O", 0.4523, 0.1432, 0.7343], ["O", 0.4954, 0.2948, 0.8468], ["Sc", 0.0574, 0.3989, 0.8674], ["O", 0.7159, 0.9941, 0.7664], ["Sc", 0.8727, 0.5521, 0.6147], ["Sc", 0.3368, 0.0704, 0.7073], ["Sc", 0.9405, 0.0307, 0.6269], ["O", 0.5713, 0.5808, 0.62], ["O", 0.0878, 0.9083, 0.7462], ["O", 0.6618, 0.1031, 0.9715], ["Ta", 0.2771, 0.629, 0.6669], ["Ta", 0.3836, 0.5032, 0.8983], ["O", 0.9904, 0.296, 0.8277], ["Sc", 0.4728, 0.3497, 0.5516], ["Sc", 0.1952, 0.7437, 0.8099], ["O", 0.2681, 0.1887, 0.906], ["O", 0.1553, 0.1826, 0.9758], ["O", 0.3083, 0.2376, 0.8028], ["O", 0.4824, 0.7787, 0.9498], ["O", 0.0938, 0.3225, 0.6757], ["O", 0.2652, 0.7002, 0.5335], ["Sc", 0.4568, 0.5823, 0.5862], ["O", 0.5027, 0.9796, 0.799], ["Sc", 0.601, 0.1615, 0.5712], ["O", 0.6702, 0.8298, 0.8094], ["O", 0.3676, 0.457, 0.8447], ["O", 0.8407, 0.973, 0.8362], ["O", 0.4613, 0.9524, 0.6379], ["O", 0.0833, 0.098, 0.5183], ["Sc", 0.7469, 0.967, 0.7069], ["O", 0.6722, 0.0464, 0.6031], ["O", 0.0213, 0.9607, 0.8898], ["O", 0.392, 0.9218, 0.7196], ["O", 0.172, 0.4573, 0.5795], ["O", 0.3411, 0.4265, 0.7643], ["Ta", 0.8203, 0.7971, 0.6349], ["O", 0.7231, 0.2623, 0.8687], ["O", 0.1942, 0.9815, 0.9335], ["Sc", 0.588, 0.9357, 0.8481], ["O", 0.1131, 0.2863, 0.5303], ["O", 0.422, 0.6436, 0.8802], ["O", 0.8616, 0.2609, 0.5408], ["O", 0.0782, 0.281, 0.6019], ["O", 0.7484, 0.4569, 0.6141], ["Sc", 0.5695, 0.0489, 0.7513], ["O", 0.6368, 0.184, 0.7737], ["Sc", 0.7289, 0.7997, 0.9406], ["Sc", 0.0079, 0.7629, 0.5563], ["O", 0.1716, 0.7231, 0.6802], ["Ta", 0.9829, 0.8083, 0.7486], ["Ta", 0.4076, 0.7718, 0.9034], ["O", 0.8988, 0.0432, 0.5652], ["O", 0.2677, 0.0141, 0.7636], ["O", 0.3686, 0.5873, 0.7066], ["O", 0.7748, 0.6561, 0.6456], ["Sc", 0.0015, 0.6413, 0.8307], ["Sc", 0.6292, 0.6558, 0.6662], ["Ta", 0.9889, 0.4465, 0.9515], ["Ta", 0.2251, 0.2902, 0.943], ["Sc", 0.4888, 0.4314, 0.8043], ["O", 0.2007, 0.5041, 0.673], ["O", 0.9112, 0.7063, 0.5981], ["O", 0.4928, 0.035, 0.5624], ["O", 0.5785, 0.7953, 0.6402], ["Sc", 0.7367, 0.1489, 0.6464], ["O", 0.4686, 0.7347, 0.5701], ["O", 0.9253, 0.3799, 0.9038], ["O", 0.2452, 0.158, 0.5802], ["Sc", 0.5831, 0.9203, 0.6], ["O", 0.0646, 0.7118, 0.7814], ["Sc", 0.114, 0.0799, 0.7206], ["Ta", 0.933, 0.2746, 0.6783], ["O", 0.057, 0.4995, 0.8195], ["O", 0.9264, 0.3904, 0.6435], ["Sc", 0.1536, 0.1902, 0.6399], ["O", 0.6089, 0.0827, 0.8656], ["Sc", 0.864, 0.9677, 0.895], ["O", 0.0151, 0.5517, 0.8998], ["Sc", 0.1565, 0.9967, 0.801], ["Sc", 0.3366, 0.8112, 0.5627], ["Sc", 0.8242, 0.3329, 0.5939], ["O", 0.8319, 0.1107, 0.9066], ["O", 0.4608, 0.4103, 0.6102], ["O", 0.3125, 0.6156, 0.6123], ["O", 0.8367, 0.9009, 0.965], ["O", 0.9692, 0.3455, 0.9874], ["O", 0.522, 0.349, 0.754], ["O", 0.0905, 0.5451, 0.9724], ["O", 0.2093, 0.9971, 0.6838], ["Ta", 0.4911, 0.8504, 0.681], ["O", 0.0753, 0.7661, 0.943], ["O", 0.5997, 0.5062, 0.6892], ["O", 0.2883, 0.352, 0.9861], ["O", 0.5128, 0.4753, 0.9145], ["O", 0.7462, 0.8645, 0.5963], ["O", 0.5478, 0.3023, 0.6693], ["O", 0.6179, 0.8896, 0.5388], ["Sc", 0.3807, 0.2675, 0.7521], ["Sc", 0.3721, 0.9015, 0.7847], ["Sc", 0.6826, 0.1476, 0.9122], ["O", 0.7319, 0.5029, 0.8853], ["Sc", 0.136, 0.6389, 0.9205], ["O", 0.4888, 0.5004, 0.5371], ["O", 0.5875, 0.9313, 0.7094], ["Sc", 0.339, 0.2786, 0.8593], ["O", 0.0308, 0.204, 0.8986], ["Ta", 0.2149, 0.3145, 0.569], ["Sc", 0.2304, 0.4574, 0.8033], ["O", 0.8873, 0.198, 0.6222], ["O", 0.7105, 0.8946, 0.8965], ["O", 0.6065, 0.2762, 0.9331], ["O", 0.8526, 0.8663, 0.5161], ["O", 0.2776, 0.5602, 0.933], ["O", 0.6874, 0.2583, 0.6054], ["O", 0.0187, 0.5706, 0.6376], ["Sc", 0.5373, 0.7742, 0.5201], ["Sc", 0.8532, 0.5828, 0.9049], ["O", 0.1114, 0.7139, 0.8635], ["O", 0.0704, 0.8972, 0.5427], ["O", 0.0758, 0.0796, 0.6058], ["O", 0.6687, 0.6781, 0.9774], ["O", 0.2634, 0.6087, 0.8034], ["O", 0.3663, 0.1498, 0.6538], ["O", 0.366, 0.3518, 0.6942], ["Sc", 0.1366, 0.8625, 0.902], ["Sc", 0.9896, 0.1885, 0.5612], ["Sc", 0.0386, 0.719, 0.6467], ["Sc", 0.6135, 0.4312, 0.6364], ["Sc", 0.6148, 0.2071, 0.8299], ["Sc", 0.1269, 0.0935, 0.8972], ["O", 0.1222, 0.7346, 0.596], ["O", 0.3584, 0.7704, 0.6723], ["O", 0.6285, 0.4366, 0.8281], ["O", 0.8927, 0.7811, 0.7958], ["O", 0.4526, 0.7627, 0.7907], ["Sc", 0.8988, 0.239, 0.8787], ["O", 0.9429, 0.3192, 0.7303], ["Sc", 0.5861, 0.7141, 0.7725], ["O", 0.8392, 0.4464, 0.7947], ["Sc", 0.6412, 0.2525, 0.7201], ["Sc", 0.7673, 0.9727, 0.551], ["O", 0.4641, 0.8732, 0.8725]]}, "structure_after_r2scan": {"lattice_angstrom": [[13.113, 0.0, 0.0], [0.0, 13.113, 0.0], [0.0, 0.0, 33.636]], "sites_fractional": [["In", 0.9682, 0.9739, 0.4996], ["In", 0.1756, 0.1997, 0.4828], ["In", 0.9593, 0.5021, 0.5088], ["In", 0.2679, 0.7501, 0.4789], ["In", 0.5227, 0.9948, 0.5024], ["In", 0.7298, 0.2205, 0.4995], ["In", 0.5449, 0.5252, 0.4842], ["In", 0.7474, 0.7592, 0.4817], ["Sb", 0.0975, 0.3799, 0.4449], ["Sb", 0.3667, 0.1129, 0.4504], ["Sb", 0.1186, 0.8748, 0.4418], ["Sb", 0.3822, 0.6086, 0.4358], ["Sb", 0.6389, 0.3654, 0.4423], ["Sb", 0.8672, 0.1142, 0.4444], ["Sb", 0.6152, 0.8837, 0.4361], ["Sb", 0.873, 0.6167, 0.4423], ["In", 0.9913, 0.2448, 0.3927], ["In", 0.2498, 0.9966, 0.3927], ["In", 0.0015, 0.7469, 0.392], ["In", 0.2378, 0.4873, 0.3917], ["In", 0.4916, 0.2458, 0.3959], ["In", 0.751, 0.0021, 0.3896], ["In", 0.4959, 0.7469, 0.3893], ["In", 0.7485, 0.4964, 0.3905], ["Sb", 0.125, 0.125, 0.3411], ["Sb", 0.375, 0.375, 0.3411], ["Sb", 0.125, 0.625, 0.3411], ["Sb", 0.375, 0.875, 0.3411], ["Sb", 0.625, 0.125, 0.3411], ["Sb", 0.875, 0.375, 0.3411], ["Sb", 0.625, 0.625, 0.3411], ["Sb", 0.875, 0.875, 0.3411], ["In", 0.0, 0.0, 0.2924], ["In", 0.25, 0.25, 0.2924], ["In", 0.0, 0.5, 0.2924], ["In", 0.25, 0.75, 0.2924], ["In", 0.5, 0.0, 0.2924], ["In", 0.75, 0.25, 0.2924], ["In", 0.5, 0.5, 0.2924], ["In", 0.75, 0.75, 0.2924], ["Sb", 0.125, 0.375, 0.2437], ["Sb", 0.375, 0.125, 0.2437], ["Sb", 0.125, 0.875, 0.2437], ["Sb", 0.375, 0.625, 0.2437], ["Sb", 0.625, 0.375, 0.2437], ["Sb", 0.875, 0.125, 0.2437], ["Sb", 0.625, 0.875, 0.2437], ["Sb", 0.875, 0.625, 0.2437], ["In", 0.0, 0.25, 0.1949], ["In", 0.25, 0.0, 0.1949], ["In", 0.0, 0.75, 0.1949], ["In", 0.25, 0.5, 0.1949], ["In", 0.5, 0.25, 0.1949], ["In", 0.75, 0.0, 0.1949], ["In", 0.5, 0.75, 0.1949], ["In", 0.75, 0.5, 0.1949], ["Sb", 0.125, 0.125, 0.1462], ["Sb", 0.375, 0.375, 0.1462], ["Sb", 0.125, 0.625, 0.1462], ["Sb", 0.375, 0.875, 0.1462], ["Sb", 0.625, 0.125, 0.1462], ["Sb", 0.875, 0.375, 0.1462], ["Sb", 0.625, 0.625, 0.1462], ["Sb", 0.875, 0.875, 0.1462], ["In", 0.0084, 0.99, 0.0974], ["In", 0.2662, 0.2396, 0.096], ["In", 0.9966, 0.5052, 0.0978], ["In", 0.2427, 0.758, 0.0922], ["In", 0.4923, 0.0053, 0.0945], ["In", 0.7484, 0.2565, 0.0956], ["In", 0.4978, 0.4971, 0.0943], ["In", 0.7498, 0.754, 0.0976], ["Sb", 0.1387, 0.3827, 0.0585], ["Sb", 0.3828, 0.1248, 0.0352], ["Sb", 0.1079, 0.8763, 0.0369], ["Sb", 0.3664, 0.6185, 0.0426], ["Sb", 0.6315, 0.3815, 0.0408], ["Sb", 0.8821, 0.1218, 0.0521], ["Sb", 0.6244, 0.8778, 0.0492], ["Sb", 0.8929, 0.6558, 0.0471], ["In", 0.0375, 0.2336, 0.015], ["In", 0.2133, 0.0275, 0.988], ["In", 0.9366, 0.7821, 0.9751], ["In", 0.2284, 0.4931, 0.9943], ["In", 0.5574, 0.2155, 0.9899], ["In", 0.7546, 0.0072, 0.0031], ["In", 0.5262, 0.7229, 0.0038], ["In", 0.7429, 0.5508, 0.0053], ["Ta", 0.7368, 0.5038, 0.8284], ["O", 0.1263, 0.353, 0.7625], ["O", 0.9971, 0.1314, 0.6756], ["O", 0.6705, 0.0746, 0.5207], ["O", 0.321, 0.3493, 0.9019], ["O", 0.8117, 0.0286, 0.6623], ["O", 0.4851, 0.5582, 0.7689], ["O", 0.6483, 0.1125, 0.6986], ["O", 0.0594, 0.0916, 0.7701], ["O", 0.2734, 0.7797, 0.9174], ["O", 0.951, 0.7273, 0.6972], ["O", 0.6182, 0.6623, 0.5007], ["O", 0.5444, 0.7213, 0.7129], ["O", 0.7728, 0.2666, 0.6839], ["O", 0.9423, 0.8678, 0.6357], ["O", 0.1112, 0.3723, 0.9243], ["O", 0.1866, 0.3238, 0.8423], ["O", 0.8456, 0.5992, 0.8454], ["Sc", 0.1501, 0.0099, 0.5633], ["Sc", 0.6276, 0.3787, 0.8971], ["O", 0.2622, 0.7753, 0.7613], ["Ta", 0.779, 0.8788, 0.7918], ["O", 0.1569, 0.096, 0.8394], ["Sc", 0.1263, 0.2086, 0.7971], ["Sc", 0.3695, 0.0539, 0.6012], ["O", 0.7525, 0.824, 0.6848], ["O", 0.8281, 0.7328, 0.926], ["O", 0.034, 0.6308, 0.5323], ["O", 0.1927, 0.1714, 0.7065], ["O", 0.3826, 0.8316, 0.5124], ["O", 0.2562, 0.3025, 0.6294], ["O", 0.4533, 0.207, 0.5952], ["O", 0.277, 0.9377, 0.5801], ["Sc", 0.2329, 0.8408, 0.7075], ["O", 0.3175, 0.3163, 0.5361], ["O", 0.8741, 0.9121, 0.7435], ["Sc", 0.3536, 0.6434, 0.7637], ["Sc", 0.1503, 0.6029, 0.571], ["O", 0.8498, 0.514, 0.9587], ["O", 0.1761, 0.8662, 0.8382], ["Ta", 0.4045, 0.2739, 0.6465], ["Sc", 0.4658, 0.4575, 0.7187], ["Sc", 0.1995, 0.3371, 0.7095], ["O", 0.6657, 0.5954, 0.7999], ["Sc", 0.0818, 0.424, 0.6327], ["O", 0.5777, 0.2632, 0.528], ["O", 0.891, 0.4652, 0.5618], ["Sc", 0.9618, 0.375, 0.7795], ["O", 0.4361, 0.1306, 0.7344], ["O", 0.4534, 0.27, 0.8258], ["Sc", 0.0504, 0.3542, 0.866], ["O", 0.7054, 0.9857, 0.7662], ["Sc", 0.8661, 0.5444, 0.6131], ["Sc", 0.3125, 0.0641, 0.7106], ["Sc", 0.9279, 0.0271, 0.6253], ["O", 0.5588, 0.5689, 0.6191], ["O", 0.0762, 0.8818, 0.7453], ["O", 0.6536, 0.0932, 0.9702], ["Ta", 0.2627, 0.6144, 0.6685], ["Ta", 0.3746, 0.492, 0.8982], ["O", 0.9748, 0.2713, 0.8222], ["Sc", 0.4612, 0.337, 0.5533], ["Sc", 0.1693, 0.7313, 0.8085], ["O", 0.2544, 0.1701, 0.9047], ["O", 0.1437, 0.1772, 0.9717], ["O", 0.28, 0.2068, 0.793], ["O", 0.5046, 0.7902, 0.9472], ["O", 0.0775, 0.3124, 0.6755], ["O", 0.247, 0.6797, 0.5348], ["Sc", 0.4384, 0.5652, 0.5882], ["O", 0.4955, 0.9735, 0.7961], ["Sc", 0.5885, 0.1512, 0.5703], ["O", 0.6523, 0.8206, 0.8087], ["O", 0.3605, 0.475, 0.8435], ["O", 0.8403, 0.9301, 0.8364], ["O", 0.4506, 0.9391, 0.6367], ["O", 0.0771, 0.0936, 0.5173], ["Sc", 0.7385, 0.9644, 0.7064], ["O", 0.6633, 0.0406, 0.6022], ["O", 0.0098, 0.9545, 0.8934], ["O", 0.3799, 0.913, 0.7183], ["O", 0.1678, 0.445, 0.5799], ["O", 0.3425, 0.407, 0.7695], ["Ta", 0.8133, 0.7909, 0.637], ["O", 0.7167, 0.2543, 0.8716], ["O", 0.1864, 0.9763, 0.9314], ["Sc", 0.5758, 0.9344, 0.8459], ["O", 0.1057, 0.2785, 0.5311], ["O", 0.4226, 0.637, 0.8883], ["O", 0.8524, 0.254, 0.5397], ["O", 0.0697, 0.2719, 0.6024], ["O", 0.7397, 0.4528, 0.6142], ["Sc", 0.5614, 0.0468, 0.749], ["O", 0.6247, 0.181, 0.7734], ["Sc", 0.7002, 0.8068, 0.9408], ["Sc", 0.9897, 0.7665, 0.5548], ["O", 0.159, 0.71, 0.681], ["Ta", 0.9604, 0.7892, 0.7458], ["Ta", 0.4096, 0.7705, 0.9054], ["O", 0.8883, 0.0375, 0.5635], ["O", 0.2584, 0.9936, 0.7667], ["O", 0.3562, 0.5725, 0.7076], ["O", 0.7656, 0.6498, 0.6448], ["Sc", 0.9979, 0.6045, 0.8375], ["Sc", 0.6189, 0.6449, 0.6648], ["Ta", 0.9724, 0.4386, 0.9471], ["Ta", 0.2203, 0.2842, 0.9379], ["Sc", 0.4793, 0.4347, 0.8052], ["O", 0.1906, 0.4879, 0.6749], ["O", 0.9054, 0.7023, 0.6], ["O", 0.4831, 0.0259, 0.5622], ["O", 0.5686, 0.7846, 0.64], ["Sc", 0.7234, 0.1468, 0.6455], ["O", 0.4467, 0.7173, 0.5728], ["O", 0.9138, 0.3695, 0.8997], ["O", 0.2366, 0.1473, 0.5811], ["Sc", 0.575, 0.9109, 0.6011], ["O", 0.0293, 0.702, 0.7872], ["Sc", 0.0795, 0.0496, 0.7157], ["Ta", 0.9233, 0.2714, 0.6754], ["O", 0.0465, 0.4694, 0.8214], ["O", 0.9204, 0.3927, 0.6416], ["Sc", 0.1426, 0.1772, 0.6423], ["O", 0.5929, 0.0868, 0.8606], ["Sc", 0.8552, 0.9513, 0.8956], ["O", 0.9907, 0.5552, 0.9003], ["Sc", 0.1393, 0.9801, 0.8002], ["Sc", 0.3116, 0.7905, 0.5675], ["Sc", 0.8107, 0.3288, 0.5918], ["O", 0.8216, 0.0969, 0.9021], ["O", 0.4462, 0.3983, 0.6121], ["O", 0.2938, 0.6066, 0.614], ["O", 0.8228, 0.9031, 0.9621], ["O", 0.9524, 0.337, 0.9828], ["O", 0.5317, 0.3528, 0.7539], ["O", 0.0771, 0.5302, 0.9702], ["O", 0.1917, 0.9762, 0.6847], ["Ta", 0.4811, 0.8395, 0.6812], ["O", 0.062, 0.757, 0.9391], ["O", 0.5905, 0.4978, 0.6882], ["O", 0.2851, 0.343, 0.9807], ["O", 0.5015, 0.4553, 0.9155], ["O", 0.7385, 0.8583, 0.5986], ["O", 0.5397, 0.2932, 0.6701], ["O", 0.6049, 0.8753, 0.5406], ["Sc", 0.402, 0.2557, 0.7643], ["Sc", 0.3736, 0.8923, 0.7798], ["Sc", 0.6704, 0.1312, 0.9093], ["O", 0.7198, 0.4995, 0.8883], ["Sc", 0.1227, 0.6259, 0.9208], ["O", 0.4783, 0.4874, 0.5386], ["O", 0.577, 0.9272, 0.707], ["Sc", 0.3101, 0.2341, 0.8517], ["O", 0.0213, 0.203, 0.8927], ["Ta", 0.2064, 0.3016, 0.5706], ["Sc", 0.2194, 0.4426, 0.8018], ["O", 0.8738, 0.198, 0.6207], ["O", 0.6862, 0.9024, 0.8969], ["O", 0.5903, 0.2581, 0.932], ["O", 0.8464, 0.8523, 0.5192], ["O", 0.2664, 0.5442, 0.9325], ["O", 0.6738, 0.2555, 0.6035], ["O", 0.0328, 0.5685, 0.6257], ["Sc", 0.5171, 0.7604, 0.5244], ["Sc", 0.8356, 0.5922, 0.9056], ["O", 0.1192, 0.6764, 0.8636], ["O", 0.0607, 0.8947, 0.5406], ["O", 0.0648, 0.0719, 0.6051], ["O", 0.6623, 0.6707, 0.9775], ["O", 0.2357, 0.5939, 0.7952], ["O", 0.3553, 0.1353, 0.6553], ["O", 0.3583, 0.3306, 0.6982], ["Sc", 0.1348, 0.8556, 0.8993], ["Sc", 0.9836, 0.1848, 0.5605], ["Sc", 0.0337, 0.7183, 0.6427], ["Sc", 0.604, 0.4208, 0.6358], ["Sc", 0.6023, 0.2193, 0.8278], ["Sc", 0.1108, 0.0838, 0.8954], ["O", 0.1159, 0.7436, 0.5936], ["O", 0.3485, 0.7562, 0.6747], ["O", 0.6152, 0.403, 0.8353], ["O", 0.8402, 0.7507, 0.7778], ["O", 0.443, 0.7522, 0.7892], ["Sc", 0.8789, 0.2253, 0.8755], ["O", 0.9276, 0.3078, 0.7288], ["Sc", 0.5749, 0.7009, 0.7729], ["O", 0.8218, 0.4268, 0.7968], ["Sc", 0.6385, 0.2547, 0.7194], ["Sc", 0.7573, 0.9645, 0.5523], ["O", 0.4506, 0.8638, 0.8676]]}, "definitions": "The barrier for holes is the channel's valence edge less the insulator's, and that for electrons is the insulator's conduction edge less the channel's. By our own rule, the glass's valence edge passes over one filled level for every 20 anions, which in oxides usually puts it 0.2 to 0.7 eV under the highest, and with nitrogen can put it further. Its conduction edge passes over up to as many empty levels that are spread over fewer than ten atoms.", "notes_on_the_results": {"caveats": ["The channel has next to no gap in this calculation, and any that the real one has would lower the barrier for electrons."]}, "run_times": ["r²SCAN and HSE06 on the channel's crystal in our DFT code (8 atoms): 59 s on 16 vCPUs (AMD EPYC).", "melt, quench and vibrations of the glass with PET-MAD, 6 runs (108 atoms): 968 to 3,310 s each on 4 vCPUs (AMD EPYC, Intel Xeon).", "r²SCAN relaxation of the glass in our DFT code, 6 runs (108 atoms): 245 to 1,300 s each on 16 vCPUs (AMD EPYC, Intel Xeon).", "levels of the glass in our DFT code, once with HSE06 and twice with dielectric-dependent PBE0, 6 runs (108 atoms): 256 to 630 s each on 16 vCPUs (AMD EPYC, Intel Xeon).", "melt and quench of the insulator on the channel with PET-MAD, 10 runs (278 atoms): 1,258 to 1,585 s each on 16 vCPUs (AMD EPYC).", "r²SCAN relaxation of the stack in our DFT code, 10 runs (278 atoms): 503 to 849 s each on 16 vCPUs (AMD EPYC, Intel Xeon)."]}